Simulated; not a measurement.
{"formula": "Al4CO4", "space_group": "Cmc2_1", "property": "shifts of the vibrations at Γ with pressure", "method": {"name": "harmonic modes at Γ, from force constants by perturbation theory in r²SCAN, in cells with 2% less and more volume, with the shape and atoms relaxed", "program": "The DFT code, with our own scripts for the modes and their slopes", "known_error": "In our tests on 14 insulators without moments, half of 62 measured slopes, all under 10 cm⁻¹ per GPa, were met within 0.4, and nine in ten within 1.1."}, "notes": ["A Grüneisen parameter is −d ln ν/d ln V, and a slope is that times the frequency over the bulk modulus, both at zero pressure and 0 K.", "In our tests, two codes' Grüneisen parameters differed by up to 0.15 for lines above 170 cm⁻¹, and mostly by up to 0.4 for those from 90 to 150, and none under 90 was compared. For a line near 90 cm⁻¹ that pressure softens fast, they were −5.9 and −4.4.", "Polar modes are taken at their transverse frequencies.", "The remaining notes are on the crystal's structure and ground state.", "The gap in r²SCAN is typically 20 to 30% too narrow, by our tests."], "values": {"highest_mode_slope_cm-1_per_GPa": 6.8, "highest_mode_gruneisen_parameter": 0.99, "least_gruneisen_parameter_of_modes_from_50_cm-1": -1.4, "modes": [{"frequency_cm-1": 159, "symmetry": "A2", "allowed_in": "Raman", "gruneisen_parameter": -0.4, "slope_cm-1_per_GPa": -0.5, "kinetic_energy_and_motion": "Al 54%, O 41%"}, {"frequency_cm-1": 184, "symmetry": "A1", "allowed_in": "Raman and infrared", "gruneisen_parameter": -0.29, "slope_cm-1_per_GPa": -0.4, "kinetic_energy_and_motion": "Al 53%, O 40%"}, {"frequency_cm-1": 185, "symmetry": "A1", "allowed_in": "Raman and infrared", "gruneisen_parameter": 0.63, "slope_cm-1_per_GPa": 0.9, "kinetic_energy_and_motion": "O 57%, Al 39%"}, {"frequency_cm-1": 196, "symmetry": "A2", "allowed_in": "Raman", "gruneisen_parameter": -0.03, "slope_cm-1_per_GPa": -0.1, "kinetic_energy_and_motion": "Al 71%, O 27%"}, {"frequency_cm-1": 198, "symmetry": "B1", "allowed_in": "Raman and infrared", "gruneisen_parameter": -1.4, "slope_cm-1_per_GPa": -2.1, "kinetic_energy_and_motion": "O 69%, Al 31%"}, {"frequency_cm-1": 215, "symmetry": "B2", "allowed_in": "Raman and infrared", "gruneisen_parameter": -0.84, "slope_cm-1_per_GPa": -1.3, "kinetic_energy_and_motion": "O 76%, Al 22%"}, {"frequency_cm-1": 221, "symmetry": "A2", "allowed_in": "Raman", "gruneisen_parameter": -0.91, "slope_cm-1_per_GPa": -1.5, "kinetic_energy_and_motion": "O 78%, Al 22%"}, {"frequency_cm-1": 247, "symmetry": "B2", "allowed_in": "Raman and infrared", "gruneisen_parameter": -0.02, "slope_cm-1_per_GPa": 0.0, "kinetic_energy_and_motion": "O 72%, Al 26%"}, {"frequency_cm-1": 275, "symmetry": "B1", "allowed_in": "Raman and infrared", "gruneisen_parameter": -0.26, "slope_cm-1_per_GPa": -0.5, "kinetic_energy_and_motion": "Al 69%, O 30%"}, {"frequency_cm-1": 279, "symmetry": "B1", "allowed_in": "Raman and infrared", "gruneisen_parameter": -0.17, "slope_cm-1_per_GPa": -0.3, "kinetic_energy_and_motion": "Al 66%, O 31%"}, {"frequency_cm-1": 288, "symmetry": "A1", "allowed_in": "Raman and infrared", "gruneisen_parameter": -0.08, "slope_cm-1_per_GPa": -0.2, "kinetic_energy_and_motion": "O 57%, Al 40%"}, {"frequency_cm-1": 295, "symmetry": "A2", "allowed_in": "Raman", "gruneisen_parameter": 0.12, "slope_cm-1_per_GPa": 0.2, "kinetic_energy_and_motion": "Al 71%, O 19%"}, {"frequency_cm-1": 326, "symmetry": "B2", "allowed_in": "Raman and infrared", "gruneisen_parameter": 0.38, "slope_cm-1_per_GPa": 0.9, "kinetic_energy_and_motion": "Al 64%, O 35%"}, {"frequency_cm-1": 339, "symmetry": "A1", "allowed_in": "Raman and infrared", "gruneisen_parameter": -0.2, "slope_cm-1_per_GPa": -0.5, "kinetic_energy_and_motion": "O 50%, Al 46%"}, {"frequency_cm-1": 367, "symmetry": "A2", "allowed_in": "Raman", "gruneisen_parameter": 0.11, "slope_cm-1_per_GPa": 0.3, "kinetic_energy_and_motion": "Al 74%, O 26%"}, {"frequency_cm-1": 371, "symmetry": "B2", "allowed_in": "Raman and infrared", "gruneisen_parameter": 0.43, "slope_cm-1_per_GPa": 1.2, "kinetic_energy_and_motion": "Al 59%, O 30%"}, {"frequency_cm-1": 379, "symmetry": "A1", "allowed_in": "Raman and infrared", "gruneisen_parameter": -0.09, "slope_cm-1_per_GPa": -0.2, "kinetic_energy_and_motion": "O 68%, Al 32%"}, {"frequency_cm-1": 385, "symmetry": "B1", "allowed_in": "Raman and infrared", "gruneisen_parameter": 0.3, "slope_cm-1_per_GPa": 0.8, "kinetic_energy_and_motion": "Al 74%, O 22%"}, {"frequency_cm-1": 400, "symmetry": "B2", "allowed_in": "Raman and infrared", "gruneisen_parameter": 0.34, "slope_cm-1_per_GPa": 1.0, "kinetic_energy_and_motion": "Al 75%, O 20%"}, {"frequency_cm-1": 408, "symmetry": "B2", "allowed_in": "Raman and infrared", "gruneisen_parameter": 0.36, "slope_cm-1_per_GPa": 1.1, "kinetic_energy_and_motion": "Al 53%, O 41%"}, {"frequency_cm-1": 426, "symmetry": "A1", "allowed_in": "Raman and infrared", "gruneisen_parameter": 0.54, "slope_cm-1_per_GPa": 1.7, "kinetic_energy_and_motion": "Al 53%, O 43%"}, {"frequency_cm-1": 441, "symmetry": "B2", "allowed_in": "Raman and infrared", "gruneisen_parameter": 0.31, "slope_cm-1_per_GPa": 1.0, "kinetic_energy_and_motion": "O 48%, Al 41%"}, {"frequency_cm-1": 502, "symmetry": "B2", "allowed_in": "Raman and infrared", "gruneisen_parameter": 0.69, "slope_cm-1_per_GPa": 2.6, "kinetic_energy_and_motion": "Al 78%, O 21%"}, {"frequency_cm-1": 507, "symmetry": "B1", "allowed_in": "Raman and infrared", "gruneisen_parameter": 1.06, "slope_cm-1_per_GPa": 4.0, "kinetic_energy_and_motion": "O 52%, Al 48%; stretches Al–O"}, {"frequency_cm-1": 515, "symmetry": "A2", "allowed_in": "Raman", "gruneisen_parameter": 0.94, "slope_cm-1_per_GPa": 3.6, "kinetic_energy_and_motion": "Al 71%, O 29%; stretches Al–O"}, {"frequency_cm-1": 516, "symmetry": "A1", "allowed_in": "Raman and infrared", "gruneisen_parameter": 0.48, "slope_cm-1_per_GPa": 1.9, "kinetic_energy_and_motion": "Al 91%"}, {"frequency_cm-1": 527, "symmetry": "A2", "allowed_in": "Raman", "gruneisen_parameter": 0.83, "slope_cm-1_per_GPa": 3.2, "kinetic_energy_and_motion": "O 52%, Al 46%; stretches Al–O"}, {"frequency_cm-1": 536, "symmetry": "B1", "allowed_in": "Raman and infrared", "gruneisen_parameter": 0.83, "slope_cm-1_per_GPa": 3.3, "kinetic_energy_and_motion": "Al 64%, O 32%"}, {"frequency_cm-1": 561, "symmetry": "A1", "allowed_in": "Raman and infrared", "gruneisen_parameter": 0.66, "slope_cm-1_per_GPa": 2.8, "kinetic_energy_and_motion": "Al 91%"}, {"frequency_cm-1": 607, "symmetry": "A1", "allowed_in": "Raman and infrared", "gruneisen_parameter": 0.82, "slope_cm-1_per_GPa": 3.7, "kinetic_energy_and_motion": "Al 88%"}, {"frequency_cm-1": 615, "symmetry": "A2", "allowed_in": "Raman", "gruneisen_parameter": 1.35, "slope_cm-1_per_GPa": 6.2, "kinetic_energy_and_motion": "O 67%, Al 33%; stretches Al–O"}, {"frequency_cm-1": 635, "symmetry": "B1", "allowed_in": "Raman and infrared", "gruneisen_parameter": 1.49, "slope_cm-1_per_GPa": 7.0, "kinetic_energy_and_motion": "O 78%, Al 19%; stretches Al–O"}, {"frequency_cm-1": 638, "symmetry": "B2", "allowed_in": "Raman and infrared", "gruneisen_parameter": 0.74, "slope_cm-1_per_GPa": 3.5, "kinetic_energy_and_motion": "Al 95%"}, {"frequency_cm-1": 655, "symmetry": "B1", "allowed_in": "Raman and infrared", "gruneisen_parameter": 0.93, "slope_cm-1_per_GPa": 4.5, "kinetic_energy_and_motion": "O 70%, Al 29%; stretches Al–O"}, {"frequency_cm-1": 661, "symmetry": "A1", "allowed_in": "Raman and infrared", "gruneisen_parameter": 1.24, "slope_cm-1_per_GPa": 6.1, "kinetic_energy_and_motion": "O 76%, Al 23%; stretches Al–O"}, {"frequency_cm-1": 665, "symmetry": "A2", "allowed_in": "Raman", "gruneisen_parameter": 1.19, "slope_cm-1_per_GPa": 5.9, "kinetic_energy_and_motion": "O 80%, Al 18%; stretches Al–O"}, {"frequency_cm-1": 685, "symmetry": "B2", "allowed_in": "Raman and infrared", "gruneisen_parameter": 1.3, "slope_cm-1_per_GPa": 6.6, "kinetic_energy_and_motion": "O 60%, C 22%, Al 17%; stretches Al–O"}, {"frequency_cm-1": 699, "symmetry": "A1", "allowed_in": "Raman and infrared", "gruneisen_parameter": 1.38, "slope_cm-1_per_GPa": 7.2, "kinetic_energy_and_motion": "C 53%, O 25%, Al 22%"}, {"frequency_cm-1": 706, "symmetry": "B2", "allowed_in": "Raman and infrared", "gruneisen_parameter": 1.33, "slope_cm-1_per_GPa": 7.0, "kinetic_energy_and_motion": "C 59%, O 21%, Al 20%"}, {"frequency_cm-1": 706, "symmetry": "B1", "allowed_in": "Raman and infrared", "gruneisen_parameter": 1.49, "slope_cm-1_per_GPa": 7.8, "kinetic_energy_and_motion": "O 77%, Al 21%; stretches Al–O"}, {"frequency_cm-1": 707, "symmetry": "A2", "allowed_in": "Raman", "gruneisen_parameter": 1.44, "slope_cm-1_per_GPa": 7.6, "kinetic_energy_and_motion": "O 80%, Al 20%; stretches Al–O"}, {"frequency_cm-1": 711, "symmetry": "A1", "allowed_in": "Raman and infrared", "gruneisen_parameter": 1.26, "slope_cm-1_per_GPa": 6.7, "kinetic_energy_and_motion": "O 54%, C 24%, Al 22%; stretches Al–O"}, {"frequency_cm-1": 749, "symmetry": "B2", "allowed_in": "Raman and infrared", "gruneisen_parameter": 1.32, "slope_cm-1_per_GPa": 7.3, "kinetic_energy_and_motion": "O 85%; stretches Al–O"}, {"frequency_cm-1": 760, "symmetry": "A1", "allowed_in": "Raman and infrared", "gruneisen_parameter": 1.06, "slope_cm-1_per_GPa": 6.0, "kinetic_energy_and_motion": "O 86%; stretches Al–O"}, {"frequency_cm-1": 815, "symmetry": "A1", "allowed_in": "Raman and infrared", "gruneisen_parameter": 1.24, "slope_cm-1_per_GPa": 7.5, "kinetic_energy_and_motion": "C 77%, Al 16%"}, {"frequency_cm-1": 828, "symmetry": "B2", "allowed_in": "Raman and infrared", "gruneisen_parameter": 0.91, "slope_cm-1_per_GPa": 5.6, "kinetic_energy_and_motion": "O 62%, Al 33%; stretches Al–O"}, {"frequency_cm-1": 828, "symmetry": "A2", "allowed_in": "Raman", "gruneisen_parameter": 1.41, "slope_cm-1_per_GPa": 8.7, "kinetic_energy_and_motion": "C 80%, Al 20%"}, {"frequency_cm-1": 829, "symmetry": "B1", "allowed_in": "Raman and infrared", "gruneisen_parameter": 1.4, "slope_cm-1_per_GPa": 8.7, "kinetic_energy_and_motion": "C 78%, Al 20%"}, {"frequency_cm-1": 876, "symmetry": "B2", "allowed_in": "Raman and infrared", "gruneisen_parameter": 1.13, "slope_cm-1_per_GPa": 7.4, "kinetic_energy_and_motion": "C 44%, O 33%, Al 23%; stretches Al–O"}, {"frequency_cm-1": 891, "symmetry": "A1", "allowed_in": "Raman and infrared", "gruneisen_parameter": 1.08, "slope_cm-1_per_GPa": 7.2, "kinetic_energy_and_motion": "O 85%; stretches Al–O"}, {"frequency_cm-1": 919, "symmetry": "B2", "allowed_in": "Raman and infrared", "gruneisen_parameter": 0.99, "slope_cm-1_per_GPa": 6.8, "kinetic_energy_and_motion": "O 60%, Al 21%, C 20%; stretches Al–O"}], "bulk_modulus_GPa": 134, "percent_change_of_axes_for_1_percent_of_volume": {"a": 0.18, "b": 0.48, "c": 0.34}}, "structure": {"cell": {"a": 5.738, "b": 8.539, "c": 9.095}, "sites": [["Al", "4a", 0, 0.0619, 0], ["Al", "4a", 0, 0.3986, 0.0804], ["Al", "8b", 0.2288, 0.3359, 0.7904], ["C", "4a", 0, 0.1952, 0.1747], ["O", "4a", 0, 0.1952, 0.8448], ["O", "4a", 0, 0.4418, 0.7008], ["O", "8b", 0.2449, 0.0652, 0.4661]], "relaxed_in": "r²SCAN", "starting_structure": "a measured one from the Crystallography Open Database"}, "ground_state": {"method": "r²SCAN", "program": "dft", "energy_above_hull_meV_per_atom": 0, "magnetic_order": "none"}, "notes_on_the_results": {"notes": ["A separate calculation of its harmonic spectrum, by frozen waves, found no imaginary mode at its own wavevectors."]}, "run_times": {"this_property": ["r²SCAN relaxation in a fixed cell, 6 runs (18 atoms, 180 k-points): from 7 s (1 step) to 19 s (5 steps) on 16 vCPUs (AMD EPYC), summing to 78 s.", "r²SCAN DFPT Γ-point phonons with their ground state, 3 runs (18 atoms, 48 k-points): 21 to 27 s each on 16 vCPUs (AMD EPYC), summing to 72 s.", "Together these used 40 vCPU-minutes."]}}